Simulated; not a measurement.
{"formula": "LiRhIn2", "space_group": "Fm-3m", "property": "electron–phonon coupling and superconductivity", "method": {"name": "Harmonic phonons and their coupling to the electrons by linear response in r²SCAN, without spin–orbit coupling, and then the isotropic Eliashberg equations, with an assumed μ* of 0.13, the conventional value (arXiv:cond-mat/9604124), which we take at the phonons' root mean square energy", "program": "dft", "known_error": "In our tests on 39 superconductors it gave 0.3 to 5.5 times the measured transition temperature, and typically 1.3 times, on 20 its λ was typically 1.5 times the value inferred from experiment, and a few metals that hardly superconduct, or don't, got transitions of up to 12 K."}, "notes": ["The mesh of phonons stands for a supercell 14 Å wide. The electrons' smearing of 0.4 eV, with which the phonons were calculated, can hide a weak charge-density wave. For the sums over the Fermi surface, the phonons and their coupling were interpolated onto a much denser mesh.", "A transition temperature of zero means that none was found down to 0.1 K.", "Our own script gets the gap at 0 K, which is Δ and not 2Δ, from the isotropic transition by Mitrović's fit, the coherence length from that gap, and the penetration depth from λ and the plasma energy, as means over directions for a crystal without defects."], "caution": "Some of these results are doubtful; see the notes after them.", "structure": {"cell": {"a": 6.463}, "sites": [["Li", "4a", 0, 0, 0], ["Rh", "4b", 0.5, 0.5, 0.5], ["In", "8c", 0.25, 0.25, 0.25]], "relaxed_in": "r²SCAN", "starting_structure": "a calculated one from the Materials Project"}, "values": {"electron_phonon_coupling_lambda": 0.37, "lambda_by_the_element_that_moves": {"Li": 0.03, "Rh": 0.13, "In": 0.21}, "three_lowest_branches_share_of_lambda_percent": 53, "most_strongly_coupled_share_of_the_zone_that_gives_half_of_lambda_percent": 44, "superconducting_temperature_K": 0.12, "superconducting_temperature_at_other_mu_star_K": {"0.10": 0.33, "0.16": 0}, "superconducting_temperature_anisotropic_K": 0.14, "superconducting_temperature_by_mcmillans_formula_K": 0.14, "superconducting_temperature_by_allen_and_dynes_formula_K": 0.14, "superconducting_gap_meV": 0.019, "london_penetration_depth_nm": 32, "coherence_length_nm": 7800, "sommerfeld_coefficient_with_phonon_enhancement_mJ_per_K2_per_mol_of_formula_units": 4.5, "states_of_both_spins_at_fermi_level_per_eV_per_atom": 0.35, "plasma_energy_eV": 7.1, "root_mean_square_fermi_speed_1e6_m_per_s": 0.97, "coupling_weighted_logarithmic_mean_phonon_energy_meV": 12, "coupling_weighted_root_mean_square_phonon_energy_meV": 16, "lambda_times_mean_square_phonon_energy_meV2": 96, "phonon_energy_below_which_half_of_lambda_lies_meV": 11, "highest_phonon_energy_meV": 43}, "ground_state": {"method": "r²SCAN", "program": "dft", "energy_above_hull_meV_per_atom": 0, "magnetic_order": "none"}, "notes_on_the_results": {"notes": ["The anisotropic transition temperature is from equations that let the gap vary over the Fermi surface, and follow the density of states away from the Fermi level. At a quarter of that temperature, the middle 90% of the states at the Fermi level have gaps of 0.016 to 0.025 meV, a spread of 43% of their mean. With a transition under 1 K, that spread is unsure, and isn't among the values.", "With an eighth of the points on the mesh for the Fermi surface, λ comes out within 1%, and the transition within 0.1 K. The full mesh's density of states is within 3% of the converged one. The phonons' own mesh wasn't refined. The phonons were calculated directly at none of the wavevectors that would double the primitive cell, so an instability there could be missed."]}, "run_times": {"this_property": ["r²SCAN single point (4 atoms, 5×5×5 k-mesh): 3 s on 4 vCPUs (AMD EPYC).", "r²SCAN relaxation, 2 runs (4 atoms, 2 steps): 7 s (15×15×15 k-mesh) and 8 s (8×8×8 k-mesh) on 4 vCPUs.", "r²SCAN DFPT electron–phonon coupling with its ground state, Boltzmann resistivity and Eliashberg equations (4 atoms, 9×9×9 k-mesh, 3×3×3 q-mesh, 26×26×26 fine k- and q-mesh): 11 min on 16 vCPUs (AMD EPYC).", "Together these used 3.0 vCPU-hours."]}}